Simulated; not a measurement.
{"formula": "V4AuGa", "space_group": "Cmmm", "property": "magnetic ground state among collinear orders", "method": {"name": "r²SCAN", "program": "dft", "known_error": "On metals of V to Ni other than oxides and halides in our tests, it told rightly whether a magnet has a net moment or is an antiferromagnet in 82 of 96, made strong magnets' net moments 14% too large on average, and gave moments to 13 of 22 that have no magnetic order. Its competing phases and elements may have used any of our builds. Put on one zero, their energies agreed within 0.13 meV per atom in nine of ten, but about one magnetic run in fifty ended in another state."}, "notes": ["The moments are spins alone, and a site's is that within a sphere whose radius is about 0.4 of its atom's shortest bond.", "A label such as V1 counts that element's sites, in the structure's order.", "The values with spin–orbit coupling rest on a further run, with no atom moved and the spins started along c. All the others leave it out.", "Plain r²SCAN's moments in the antiferromagnetic metals that we tested were about right where the measured ones are large, but 1 to 2 μB too high where those are about 2 μB or less. Plain r²SCAN also gives moments, small or large, to many metals that have no magnetic order."], "caution": "Some of these results are doubtful; see the notes after them.", "values": {"magnetic_order": "antiferromagnetic", "kind_of_order_is_decided_in_this_method": true, "net_moment_μB_per_formula_unit": 0.0, "site_moments_μB": {"V1": [1.41, -1.41], "V2": [0.99, -0.99]}, "with_spin_orbit": {"sizes_of_spin_moments_μB": {"V": {"from": 0.94, "to": 1.4}}}, "without_it_on_the_same_k_points": {"sizes_of_spin_moments_μB": {"V": {"from": 0.98, "to": 1.41}}}, "list_of_orders": [{"order": "the ground state's order (spins opposed in half of the V2–V2 pairs at 2.53 Å, all of the V1–V2 pairs at 2.55 Å, half of the V1–V1 pairs at 2.60 Å and all at 3.09 Å)", "energy_meV_per_magnetic_atom": -16.8}, {"order": "spins opposed in none of the V1–V1 pairs at 2.60 Å and all at 3.09 Å (1.2 μB on only half of the V)", "energy_meV_per_magnetic_atom": -10.2}, {"order": "spins opposed in all of the V2–V2 pairs at 2.53 Å, half of the V1–V2 pairs at 2.55 Å, none of the V1–V1 pairs at 2.60 Å and none at 3.09 Å", "energy_meV_per_magnetic_atom": -6.0}, {"order": "parallel spins on V1 with V2 opposed (0.3 to 1.4 μB on V)", "energy_meV_per_magnetic_atom": 0}]}, "structure": {"cell": {"a": 4.495, "b": 8.728, "c": 4.455}, "sites": [["V", "4i", 0, 0.3276, 0], ["V", "4j", 0, 0.181, 0.5], ["Au", "2a", 0, 0, 0], ["Ga", "2c", 0.5, 0, 0.5]], "relaxed_in": "r²SCAN", "starting_structure": "a calculated one from the Alexandria database"}, "ground_state": {"method": "r²SCAN", "program": "dft", "energy_above_hull_meV_per_atom": 116}, "notes_on_the_results": {"notes": ["By their coarse meshes of k-points, the list's energies can be several meV off.", "Spins are opposed in half of the V2–V2 pairs at 2.55 Å and in all of the V1–V2 pairs at 2.57 Å.", "This is the lowest state found from 28 collinear starts. The list's distances and energies, per V, are from rougher runs with fewer k-points, on the structure relaxed from parallel spins. With the two compared states relaxed and with the full k-points, this state lies 19.9 meV per V below parallel spins. The list leaves out further states, from −3.8 up.", "In its magnetic order, a distortion strains the crystal by up to 0.2%, which is averaged out in the structure that is given."]}}